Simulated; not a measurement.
{"formula": "Cu2InF6", "space_group": "Pnnm", "property": "relaxed structure and formation energy", "method": {"name": "r²SCAN", "program": "dft", "known_error": "On oxides and halides in our tests, it missed measured formation enthalpies by 0.07 eV per atom and volumes by 1% on average. Its competing phases and elements may have used any of our builds. Put on one zero, their energies agreed within 0.13 meV per atom in nine of ten, but about one magnetic run in fifty ended in another state."}, "notes": ["A learned potential took the relaxation's first steps, and DFT finished it. No distortion of lower symmetry was looked for, except any that an order of spins or orbitals brings, so the crystal may be unstable against one.", "The hull is built from a list of measured and predicted phases of these elements, in the same method. Most of those were relaxed by a learned potential and then loosely by DFT, which in a few left the potential's cell as it was.", "In our tests the cohesive energies of 22 transition metals missed by 0.4 eV per atom on average, and a compound carries its elements' errors in proportion.", "A label such as F1 counts that element's sites, in the structure's order.", "The formation energy is relative to fcc Cu, tetragonal In and F₂ molecules.", "Our list of phases has no other structure of this formula, so none was compared.", "r²SCAN can choose the wrong magnetic order, or give one to a crystal that really has none."], "caution": "Some of these results are doubtful; see the notes after them.", "values": {"formation_energy_eV_per_atom": -2.075, "energy_above_hull_meV_per_atom": 88, "cohesive_energy_eV_per_atom": 3.79, "band_gap_eV": 0.1, "gap_is_direct": false, "least_direct_gap_eV": 0.14, "density_g_per_cm3": 4.8, "volume_Å3_per_atom": 13.69, "magnetic_order": "ferromagnetic", "kind_of_order_is_decided_in_this_method": true, "net_moment_μB_per_formula_unit": 1.0, "dimensions_of_bonding": 3, "is_polar": false, "nearest_neighbours_Å": {"Cu–F": 1.97, "In–F": 2.08}, "neighbours": {"Cu": "6 F (2 at 1.97, 2 at 2.07 and 2 at 2.40 Å) [CuF₆ octahedron, uneven bonds, angles 76 to 99°]", "In": "6 F (4 at 2.08 and 2 at 2.12 Å) [InF₆ octahedron, angles 82 to 98°]", "F1": "2 Cu at 2.07 Å and 1 In at 2.12 Å", "F2": "2 Cu at 1.97 and 2.40 Å and 1 In at 2.08 Å"}, "shortest_distances_of_other_pairs_Å": {"Cu–Cu": 3.24, "Cu–In": 3.32}, "lowest_mixture_of_other_formulas": [{"formula": "CuF2", "space_group": "P2_1/c", "share_of_atoms": 0.5, "formation_energy_eV_per_atom": -1.833, "structure_is_from": "the Materials Project"}, {"formula": "InF3", "space_group": "R-3c", "share_of_atoms": 0.444, "formation_energy_eV_per_atom": -2.804, "structure_is_from": "the Materials Project"}, {"formula": "Cu", "share_of_atoms": 0.056}], "energy_above_that_mixture_meV_per_atom": 88}, "structure": {"cell": {"a": 4.778, "b": 5.805, "c": 8.884}, "sites": [["Cu", "4e", 0, 0, 0.1822], ["In", "2c", 0, 0.5, 0], ["F", "4g", 0.1777, 0.1662, 0], ["F", "8h", 0.2485, 0.1422, 0.3334]], "relaxed_in": "r²SCAN", "before_relaxation": {"source": "a calculated one from the Alexandria database", "space_group": "Pnnm", "cell": {"a": 4.896, "b": 5.95, "c": 8.96}, "sites": [["Cu", "4e", 0, 0, 0.1822], ["In", "2c", 0, 0.5, 0], ["F", "4g", 0.1732, 0.1676, 0], ["F", "8h", 0.2487, 0.1384, 0.3328]]}}, "notes_on_the_results": {"notes": ["Through its 6 F, Cu shares edges with 1 Cu and 2 In, and corners with 4 Cu (Cu–F–Cu 129°) and 2 In. Through its 6 F, In shares edges with 4 Cu, and corners with 4 Cu.", "The band gap is indirect, from the zone-boundary point k = (0, 0.5, 0.5) to the zone-boundary point k = (0.5, 0, 0.5). Both edges of the gap belong to the minority spin. The least direct gap within one spin lies at the zone-boundary point k = (0, 0.5, 0.5). Here k is in the reciprocal axes of the conventional cell.", "Without a U, the gap in r²SCAN of a compound with moments on an open d shell can be several times too narrow."]}, "run_times": {"relaxation_and_ground_state": ["The learned potential PET-MAD, first guess at the structure, which DFT may not use (18 atoms): 10 s on 4 vCPUs (AMD EPYC).", "r²SCAN single point, 9 runs (18 atoms): from 14 s (36 k-points, spin-polarised) to 39 s (90 k-points, spin-polarised, light settings) on 4 vCPUs (AMD EPYC), summing to 3.6 min.", "r²SCAN single point, 18 runs (spin-polarised): from 9 s (18 atoms, 90 k-points, light settings) to 42 s (36 atoms, 96 k-points) on 16 vCPUs (AMD EPYC), summing to 5.7 min.", "r²SCAN relaxation (18 atoms, 90 k-points, spin-polarised, 7 steps): 16 s on 16 vCPUs (AMD EPYC).", "r²SCAN single point with band energies, 2 runs (18 atoms, 192 k-points, spin-polarised): 23 s (bands at 36 k-points) and 28 s (bands at 111 k-points) on 16 vCPUs (AMD EPYC).", "Together these used 2.1 vCPU-hours."]}}